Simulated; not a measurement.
{"formula": "VCoP", "space_group": "Pnma", "property": "altermagnetism and spin splitting", "method": {"name": "r²SCAN", "program": "dft", "known_error": "Its classing of a given order agreed with a second analysis for all 137 antiferromagnets in our tests, so it is as sure as the calculated order and structure."}, "notes": ["The remaining notes are on the crystal's structure and ground state.", "r²SCAN can give a metal moments that are too large, or that the real one lacks, and can choose the wrong order."], "caution": "The crystal's structure or ground state is in some doubt; see the notes after the results.", "structure": {"cell": {"a": 5.818, "b": 3.545, "c": 6.621}, "sites": [["V", "4c", 0.0262, 0.25, 0.1728], ["Co", "4c", 0.1405, 0.25, 0.5619], ["P", "4c", 0.2661, 0.25, 0.8759]], "relaxed_in": "r²SCAN", "starting_structure": "a calculated one from the Materials Project"}, "values": {"is_altermagnet": false, "largest_spin_moment_within_a_sphere_μB": 1.23, "best_other_order_less_best_altermagnet_meV_per_magnetic_atom": -23}, "ground_state": {"method": "r²SCAN", "program": "dft", "energy_above_hull_meV_per_atom": 0, "magnetic_order": "antiferromagnetic"}, "notes_on_the_results": {"notes": ["In the calculated order, spins are opposed in all of the V–V pairs at 2.91 Å and in all at 3.08 Å. The real crystal's pattern can be another.", "It isn't an altermagnet, since an inversion takes one spin's atoms to the other's, which makes the two spins' bands the same at every k-point. Of the orders that were searched, the best altermagnet lies 23 meV per V higher. That compares the best order of each sort on the structure and k-points of the search's rougher runs, and so leaves out what each gains by relaxing.", "The remaining notes are on the crystal's structure and ground state.", "The ground state's bands, in r²SCAN, touch or overlap only slightly, and that functional can close a real gap."]}}